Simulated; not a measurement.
{"formula": "K3FeAs2O6", "space_group": "P-3m1", "property": "orbital make-up of the electronic states", "method": {"name": "r²SCAN+U (U = 2.5 eV on Fe), with Löwdin's projections of the states", "program": "our DFT code", "known_error": "In our tests on eleven compounds of Cr to Ni, VASP's U, which acts on other orbitals than our DFT code's, gave the d states 1 to 9 points more of the valence edge, in one made the lowest empty state another band's, and moved the d states' centre up by up to 0.4 eV and the anion's p down by up to 0.6 in the five where those were compared, while another choice of orbitals often changes a share by 10 to 60% of itself."}, "notes": ["Our DFT code projects the states on free atoms' orbitals, made orthogonal by Löwdin's method, and our own script averages over energy, so counts and shares are approximate.", "A shell's centre is the mean energy of the middle 80% of its filled states, over all its element's atoms, and its marks are the means around their 10% and 90% points. Its count includes its share of the bonds, so a formally empty shell has one too.", "What a shell has below the lowest energy that is counted, as in the 2s bands of N, O and F, is left out, so its count can be short.", "Energies are from the valence-band top, and states are counted down to −12 eV, or −17 for K 3p and As 4s. A shell may have gaps between its marks, so its centre is a mean and needn't be a level. Weight in a distant band can pull a mark far out, and the centre too.", "The U lowers the filled states of the shell that it acts on and raises the empty ones, so these figures depend on its size.", "The shares of the highest filled and the lowest empty state are means over any states that are degenerate with them. Those within 0.3 eV can differ, since a flatter band nearby can outweigh that state.", "The rest of the states lies in shells that aren't named, such as most elements' outer s, or in no orbital, as between the atoms. Most metals' empty p shells aren't projected on, so their neighbours' counts and shares take in part of that weight.", "The remaining notes are on the crystal's structure and ground state.", "In our tests on oxides, the gap in r²SCAN with a U missed measured ones by 0.5 eV on average, and was about as often too wide as too narrow.", "r²SCAN+U can choose the wrong magnetic order, or give one to a crystal that really has none."], "structure": {"cell": {"a": 5.609, "c": 6.875}, "sites": [["K", "1a", 0, 0, 0], ["K", "2d", "1/3", "2/3", 0.3324], ["Fe", "1b", 0, 0, 0.5], ["As", "2d", "1/3", "2/3", 0.7884], ["O", "6i", 0.1702, 0.8298, 0.6772]], "relaxed_in": "r²SCAN+U (U = 2.5 eV on Fe)", "starting_structure": "a calculated one from the Alexandria database"}, "values": {"filled_shells": {"K 3p": {"electrons_per_atom": 6.0, "centre_eV": -12.41, "lower_mark_eV": -12.8, "upper_mark_eV": -12.2}, "Fe 3d": {"electrons_per_atom": 5.6, "centre_eV": -6.43, "lower_mark_eV": -7.7, "upper_mark_eV": -2.6}, "As 4s": {"electrons_per_atom": 1.2, "centre_eV": -7.44, "lower_mark_eV": -9.9, "upper_mark_eV": -0.7}, "As 4p": {"electrons_per_atom": 1.8, "centre_eV": -4.01, "lower_mark_eV": -6.1, "upper_mark_eV": -0.8}, "O 2p": {"electrons_per_atom": 5.1, "centre_eV": -2.86, "lower_mark_eV": -6.6, "upper_mark_eV": -1.1}}, "shares_within_0.3_eV_of_the_valence_band_top_percent": {"O 2p": 60, "As 4p": 17, "As 4s": 12, "Fe 3d": 5, "the rest": 6}, "shares_within_0.3_eV_of_the_conduction_band_bottom_percent": {"Fe 3d": 88, "O 2p": 8, "As 4p": 2, "the rest": 2}, "shares_of_the_highest_filled_state_percent": {"O 2p": 58, "As 4p": 19, "As 4s": 14, "Fe 3d": 3, "the rest": 6}, "shares_of_the_lowest_empty_state_percent": {"Fe 3d": 88, "O 2p": 6, "As 4p": 2, "As 4s": 1, "the rest": 3}}, "ground_state": {"method": "r²SCAN+U", "program": "our DFT code", "energy_above_hull_meV_per_atom": 32, "magnetic_order": "antiferromagnetic"}, "notes_on_the_results": {"notes": ["The highest energy at which K 3p holds most of the states is −12.13 eV, and the next band begins 1.85 eV above that."]}, "run_times": {"this_property": ["Our DFT code, r²SCAN+U single point with density of states (24 atoms, 60 k-points, 480-point k-mesh for the density of states, spin-polarised): 2.9 min on 16 vCPUs (Intel Xeon)."]}}